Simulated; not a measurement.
{"formula": "Ni2Pd3", "space_group": "C2/c", "property": "Bader charges", "method": {"name": "r²SCAN, with Bader's analysis of the density", "program": "our DFT code", "known_error": "In our tests on over 100 crystals, our DFT code's and VASP's mean charges of an element differed by 0.01 e in the median, and by about 0.3 e at most, in perchlorates, where our DFT code's match a calculation with all the electrons."}, "notes": ["A Bader charge is not an oxidation state: in a salt it's usually smaller, and in an alloy it also counts how the atoms share the space.", "Our own script averages the atoms' charges, and gives any maximum of the density on a bond between two like atoms of a non-metal or metalloid to those atoms.", "Electrons between the atoms, as in an electride, count as an atom's unless the density has a maximum there.", "The remaining notes are on the crystal's structure and ground state.", "r²SCAN can give a metal moments that are too large, or that the real one lacks, and can choose the wrong order."], "values": {"mean_charges_e": {"Ni": 0.3, "Pd": -0.2}, "mean_basin_volumes_Å3": {"Ni": 11.1, "Pd": 15.0}}, "structure": {"cell": {"a": 4.634, "b": 13.244, "c": 4.672, "beta": 110.18}, "sites": [["Ni", "4e", 0, 0.0521, 0.25], ["Ni", "4e", 0, 0.6493, 0.25], ["Pd", "4e", 0, 0.2456, 0.25], ["Pd", "4e", 0, 0.454, 0.25], ["Pd", "4e", 0, 0.8562, 0.25]], "relaxed_in": "r²SCAN", "starting_structure": "a calculated one from the Alexandria database"}, "ground_state": {"method": "r²SCAN", "program": "our DFT code", "energy_above_hull_meV_per_atom": 47, "magnetic_order": "ferromagnetic"}, "run_times": {"this_property": ["Our DFT code, r²SCAN single point with Bader charges (10 atoms, 756 k-points, spin-polarised): 1.8 min on 16 vCPUs (Intel Xeon)."]}}